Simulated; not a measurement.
{"what": "One Ar atom of 50 eV hits a rearranged form of amorphous Si₃N₄ with NH₂ and NH, along the normal, as an ion from a plasma would", "aimed_at": "a point 0.1 Å from the middle of the widest gap between the top atoms", "series": "Other records change one of the energy, the projectile, the angle, the aim and the surface.", "method": "Born–Oppenheimer dynamics on r²SCAN forces from plane-wave PAW DFT in VASP, at a cutoff of 400 eV, with the PAW files Si_GW, N_GW_new, H_GW and Ar_GW, the Γ point, Gaussian smearing of 0.08 eV and no dipole correction. Our script moved the atoms by velocity Verlet, with a varying time step. The slab was relaxed in r²SCAN, to forces of 0.04 eV/Å, and starts at rest, with no thermal or zero-point motion. The Ar arrives as a neutral atom with 50 eV far from the surface, and stands for an ion that has been neutralised on its way in. The atoms at the slab's back are on weak springs, with friction and a mass of at least 16 daltons, so that they take up the shock as a deep solid would. Atoms over 6.1 Å to the side of the first contact have a weaker friction, which takes up what would have spread sideways, unless the projectile has touched them or they're off their sites. Spin-polarised states are tried as atoms come loose. They're also tried every 70 steps while a bond is broken. Up to 32 more trials come every four steps while a recoil of B, C, N, O, S, Se, Mo or W that has been torn from its bonds has no moment, or has come back with a high spin (when a lower one is tried), and up to 20 of them every ten steps while a bond is broken and there's no spin. A torn recoil counts as loose. If a trial's state is lower, and the atom or group that gains the moment is loose, that gets the difference back as motion, having been pulled back by too high a state. Otherwise the difference is lost. Whatever comes clear of the slab is taken out of the cell, and its energy is corrected for the rest of its way by calculating it and the slab apart. The run ends 60 fs after the last atom had 1 eV or was on its way out, or at a limit of time or steps. It goes on for up to 510 fs after the hardest collision while a halogen, or a projectile heavier than He, is driven in and most of the energy is potential, since it may then rebound. This one reached its limit at 457 fs, and was continued while something was on its way out, for up to half as long again. If a bond has changed, an atom other than H is over 2 Å from its place, or the slab has gained or lost an atom, it's then relaxed with its back held, which is a sudden quench. Any fall to another spin state that VASP made by itself, between trials, counts in the total's error.", "surface": "The slab was cut from a glass that learned NEP potentials quenched from the melt, and that r²SCAN+rVV10 relaxed to zero stress. Its lower part is held, and the cut bonds there are capped with H. The learned PET-MAD-S 1.6 annealed both the glass and the slab's top, and r²SCAN+rVV10 then chose among several forms. This is one patch of 1.2 nm² of one glass, whose sites differ from each other and from other patches'. Its top has tetrahedra that share an edge, which may be unusually reactive. All that, and any count in its name, describes the surface as it was first made. A further search with nothing added, on learned potentials and then in DFT, found a rearranged form, which is the start here. Its energy against the first, in eV a cell, is -0.89 in r²SCAN+rVV10, -1.07 in RPBE and -0.80 in rev-vdW-DF2. Back bonds broken: 3 Si–N. New ones: 2 Si–N. It has 2 more NH and 1 fewer NH₂. Pairs of tetrahedra that share an edge, which may be unusually reactive: 6, against 5 at first. A real surface needn't have this form. For this impact it was repeated sideways, to 2 times the area. The cell is Si₆₂N₉₂H₅₆, over 233 Å², and 10.2 Å thick. Here only 54 atoms count as its back, and the rest are free.", "known_errors": "This is one trajectory, and no yield or mean. The first collision changes smoothly with the aim and the energy, but what leaves and what damage stays can change wholly with a shift of a few tenths of an Å, as a real surface's vibrations would bring. The surface is undamaged, where one under a plasma is soon disordered. The electrons stay in their ground state, so an ion's neutralisation energy and any heating of the electrons are left out. Along the part of its path that lies no more than 1 Å outside the slab, Lindhard and Scharff's formula puts the projectile's loss to them at 3.1 eV (6% of its energy), which is only a rough guide for so slow an atom, and ignores the slab's gap, which should lessen it. The usual cells' sizes and frictions were tested with the learned potential NEP89 and a ZBL repulsion, on 780 impacts of Ar at 25 to 75 eV on 13 surfaces, against cells of about 800 to 1,500 atoms, which for the amorphous ones were wider but no deeper. The projectile's fate was the same in 97%, and the energy that it kept differed by a mean 0.4% of the impact's. Where either cell lost an atom off its top, both lost as many in about 70%. The counts of broken bonds differed by 28% of their mean. This sort of impact hasn't been checked against measurements.", "doubts": ["Some of these results are doubtful; see the notes after them."], "depths": "Depths count down from the host's top, which is the highest atom of its own elements in the slab at rest, outside any loose molecule, and are negative above that. Bonds are judged by distance.", "first_atoms_near_the_line_of_flight_in_r²SCAN": [{"atom": "H", "depth_Å": 2.11, "off_the_line_by_Å": 1.87, "bonded_to": "1 N", "its_shortest_bond_Å": 1.02, "Bader_charge_e": 0.48}, {"atom": "N", "depth_Å": 3.13, "off_the_line_by_Å": 0.54, "bonded_to": "2 Si and 1 H", "its_shortest_bond_Å": 1.03, "Bader_charge_e": -2.04}, {"atom": "Si", "depth_Å": 3.14, "off_the_line_by_Å": 1.71, "bonded_to": "4 N", "its_shortest_bond_Å": 1.68, "Bader_charge_e": 3.08}, {"atom": "H", "depth_Å": 3.8, "off_the_line_by_Å": 0.4, "bonded_to": "1 N", "its_shortest_bond_Å": 1.03, "Bader_charge_e": 0.49}], "outcome_in_r²SCAN": "The Ar is reflected, and keeps 2.42 eV (4.8% of its energy). Knocked out through the back: N. The impact reaches the slab's back, so the slab wasn't relaxed.", "the_trajectory_in_r²SCAN": {"fs": 495, "steps": 428, "the_projectile's_greatest_depth_Å": 5.45, "its_closest_approaches_Å": {"H": 1.89, "N": 1.49, "Si": 1.93}, "falls_to_a_lower_electronic_state": ["0.45 eV at 30 fs"], "what_came_clear": [{"what": "N", "through": "the back", "clear_after_fs": 97, "from_depths_Å": [3.1], "degrees_from_the_normal": 31, "cost_of_the_rest_of_its_way_when_taken_out_eV": 0.02}, {"what": "Ar", "through": "the top", "clear_after_fs": 495, "kinetic_energy_far_away_eV": 2.42, "degrees_from_the_normal": 19, "turned_by_degrees": 161, "cost_of_the_rest_of_its_way_when_taken_out_eV": 0.02}], "greatest_kinetic_energy_of_one_of_the_slab's_atoms_eV": {"Si": {"in_the_trajectory": 1.42, "from_a_head-on_collision_of_two_free_atoms": 48.48}, "N": {"in_the_trajectory": 17.2, "from_a_head-on_collision_of_two_free_atoms": 38.44}, "H": {"in_the_trajectory": 2.28, "from_a_head-on_collision_of_two_free_atoms": 4.8}}, "some_steps": {"columns": ["fs", "the projectile's depth, Å", "its kinetic energy, eV", "its nearest atom, Å", "the slab's kinetic energy, eV", "the potential energy, eV"], "rows": [[0.8, -0.6, 50.04, "H 3.29", 0.0, -0.04], [5.0, 0.05, 49.98, "H 2.78", 0.0, 0.02], [9.2, 0.69, 49.28, "H 2.34", 0.01, 0.69], [13.4, 1.33, 45.08, "N 1.91", 0.21, 4.65], [18.7, 2.04, 28.99, "N 1.49", 5.46, 15.53], [19.6, 2.15, 25.87, "N 1.49", 7.63, 16.49], [25.4, 2.69, 14.47, "N 1.81", 20.31, 15.15], [33.9, 3.27, 11.43, "Si 2.17", 20.69, 17.36], [91.7, 4.95, 1.77, "H 2.05", 17.1, 25.46], [266.6, 4.0, 0.6, "H 2.23", 6.54, 19.74], [419.2, 1.32, 2.08, "H 2.41", 5.0, 14.11], [493.0, -1.03, 2.44, "H 3.48", 4.29, 12.58]]}}, "the_hardest_collision": {"about": "The step with the greatest force on the projectile, before anything had left. Its potential energy counts from the slab at rest and the projectile far away, and is a single point in each method on r²SCAN's structures.", "fs": 19.6, "depth_Å": 2.15, "nearest_atom": "N", "distance_Å": 1.49, "r²SCAN_force_eV_per_Å": 32.6, "the_projectile's_kinetic_energy_eV": 25.87, "potential_energy_eV": {"r²SCAN": 16.49, "r²SCAN+rVV10": 16.28, "PBEsol": 15.5, "RPBE": 16.91}, "the_methods'_spread": "1.41 eV, which is 3% of the impact's energy"}, "starting_structure": {"about": "36 atoms at and beneath the first contact, relaxed in r²SCAN. All places are in Cartesian Å, with x and y from the aim, and z from the host's top. The line of flight crosses x = y = 0 at z = -1.51.", "cell": [[-10.136, 10.854, 0.0], [-11.321, -10.854, 0.0], [0.0, 0.0, 24.2]], "r²SCAN_gap_on_these_k-points_eV": 4.22, "atoms": ["H 3.44 -2.28 0.73", "H -3.60 0.36 0.19", "H 4.00 -0.88 0.02", "N 3.28 -1.60 0.00", "H -4.24 1.83 -0.24", "N -4.16 0.85 -0.50", "H 0.76 -3.60 -1.05", "H 3.23 1.66 -1.36", "N 1.71 -3.55 -1.40", "Si 2.77 -2.14 -1.51", "N 3.82 2.35 -1.81", "N -2.68 -0.91 -2.03", "H 1.87 -0.01 -2.11", "Si -3.69 0.53 -2.12", "N 2.45 -0.75 -2.50", "Si -3.37 -2.42 -2.51", "H 0.56 -2.17 -2.60", "N 3.63 -3.06 -2.66", "N -0.40 -2.44 -2.77", "N -2.75 1.85 -2.81", "H 0.31 3.07 -3.08", "N -0.41 0.34 -3.13", "Si -1.35 -1.05 -3.14", "N -2.47 -3.74 -3.31", "Si -1.35 1.60 -3.79", "H 0.35 0.18 -3.80", "Si -0.82 -3.76 -3.83", "N -0.28 2.88 -3.88", "Si 2.82 -0.45 -4.17", "N 3.18 1.28 -4.32", "N -2.24 -1.17 -4.62", "N 1.48 -0.97 -5.14", "Si 1.15 -2.67 -5.36", "N -0.51 -3.02 -5.42", "N -1.92 1.42 -5.43", "Si -2.73 -0.05 -5.82"]}, "notes_on_the_results": {"doubts": ["The run reached its limit of steps at 457 fs, and was stopped at 495, so more might yet have happened."]}, "run_times": ["r²SCAN relaxation in VASP (210 atoms): 3,428 s on 32 vCPUs (Intel Xeon).", "single points of a free atom or molecule in VASP, in several spin states (r²SCAN), 2 runs (1 atoms): 32 to 36 s each on 16 vCPUs (AMD EPYC).", "a leg of a r²SCAN trajectory in VASP, 14 runs (211 atoms): 2,236 to 19,650 s each on 32 vCPUs (AMD EPYC).", "single points in VASP (r²SCAN, r²SCAN+rVV10, PBEsol, RPBE), 2 runs (210 to 211 atoms): 425 to 501 s each on 32 vCPUs (AMD EPYC, Intel Xeon).", "single points of a free atom or molecule in VASP, in several spin states (r²SCAN, r²SCAN+rVV10, PBEsol, RPBE) (1 atoms): 54 s on 16 vCPUs (AMD EPYC).", "r²SCAN single point in VASP, with Bader's charges by critic2 (210 atoms): 296 s on 32 vCPUs (AMD EPYC)."]}